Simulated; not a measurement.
{"formula": "La15YIn4", "space_group": "P4/mmm", "property": "magnetic ground state among collinear orders", "method": {"name": "r²SCAN", "program": "dft", "known_error": "On metals with no moment on V to Ni or in an f shell in our tests, it told rightly whether a magnet has a net moment or is an antiferromagnet in 4 of 7, gave moments to 7 of 18 that have no magnetic order, and made weak magnets' moments several times too large. Its competing phases and elements may have used any of our builds. Put on one zero, their energies agreed within 0.13 meV per atom in nine of ten, but about one magnetic run in fifty ended in another state."}, "notes": ["The moments are spins alone, and a site's is that within a sphere whose radius is about 0.4 of its atom's shortest bond.", "A label such as La3 counts that element's sites, in the structure's order.", "r²SCAN can give a metal moments that are too large, or that the real one lacks, and can choose the wrong order."], "caution": "Some of these results are doubtful; see the notes after them.", "structure": {"cell": {"a": 5.117, "c": 25.689}, "sites": [["La", "1a", 0, 0, 0], ["La", "2e", 0, 0.5, 0.5], ["La", "2g", 0, 0, 0.2045], ["La", "2g", 0, 0, 0.4045], ["La", "4i", 0, 0.5, 0.1063], ["La", "4i", 0, 0.5, 0.3039], ["Y", "1c", 0.5, 0.5, 0], ["In", "2h", 0.5, 0.5, 0.2066], ["In", "2h", 0.5, 0.5, 0.4018]], "relaxed_in": "r²SCAN", "starting_structure": "a calculated one from the Alexandria database"}, "values": {"magnetic_order": "antiferromagnetic", "kind_of_order_is_decided_in_this_method": true, "net_moment_μB_per_formula_unit": 0.0, "site_moments_μB": {"La3": [0.25, -0.25], "La4": [0.1, -0.1]}, "list_of_orders": [{"order": "the ground state's order (spins opposed in all of the La3–La3 pairs at 5.09 Å and all at 10.64 Å)", "energy_meV_per_magnetic_atom": -38}, {"order": "spins opposed in none of the La3–La3 pairs at 5.09 Å and all at 10.64 Å", "energy_meV_per_magnetic_atom": -11.9}, {"order": "no moments", "energy_meV_per_magnetic_atom": 0}]}, "ground_state": {"method": "r²SCAN", "program": "dft", "energy_above_hull_meV_per_atom": 16}, "notes_on_the_results": {"notes": ["By their coarse meshes of k-points, the list's energies can be several meV off.", "Spins are opposed in all of the La3–La3 pairs at 5.12 Å and in none at 7.24 Å. The spins form (111) layers 1.5 to 2.1 Å apart, two up and two down.", "This is the lowest state found from 14 collinear starts. The list's distances and energies, per magnetic atom, are from rougher runs with fewer k-points, on the structure relaxed from parallel spins. With the two compared states relaxed and with the full k-points, this state lies 50 meV per magnetic atom below the state without moments. The atoms that count as magnetic here are 13% of the La."]}}